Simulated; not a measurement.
{"formula": "InN", "space_group": "P6_3mc", "property": "band gap", "method": {"name": "HSE06, without phonons or spin–orbit coupling, but for the values that name the coupling", "program": "dft"}, "notes": ["The change that spin–orbit coupling makes to the gap is from HSE06 made self-consistent with it."], "structure": {"cell": {"a": 3.548, "c": 5.722}, "sites": [["In", "2b", "1/3", "2/3", 0], ["N", "2b", "1/3", "2/3", 0.3794]], "relaxed_in": "r²SCAN", "starting_structure": "a measured one from the Crystallography Open Database"}, "values": {"band_gap_eV": 0.67, "gap_type": "direct", "valence_top_at": "Γ", "conduction_bottom_at": "Γ", "least_direct_gap_eV": 0.67, "band_gap_with_spin_orbit_eV": 0.67, "least_direct_gap_with_spin_orbit_eV": 0.67}, "measured": ["The measured band gap is about 0.7 eV, at an unstated temperature, by scanning tunnelling spectroscopy, on a film, taken here to be of the form with space group P6_3mc (Eisele et al., Physical Review B, 2016).", "A measured gap includes the effects of vibrations and of spin–orbit coupling, which usually narrow it, and an optical one is lower again by the exciton's binding. Where the gap is indirect, a value that isn't said to be direct or indirect may be the lowest direct gap.", "Measured: band gap 0.7 eV (approximate).", "Measured: band gap 0.7 eV (photoluminescence).", "Measured: band gap 0.7 eV (wurtzite, 298 K, approximate).", "Measured: band gap 0.69 eV (wurtzite, 298 K)."], "ground_state": {"method": "r²SCAN", "program": "dft", "energy_above_hull_meV_per_atom": 0, "band_gap_eV": 0.07, "magnetic_order": "none"}, "notes_on_the_results": {"on_the_method": {"known_error": "In our tests on 27 semiconductors to which it gave under 1 eV, HSE06 missed the measured gap by 0.2 eV on average."}}, "run_times": {"this_property": ["HSE06 single point (4 atoms, 320 k-points): 9 s on 16 vCPUs (Intel Xeon).", "HSE06 single point with band energies (4 atoms, 320 k-points, bands at 3 k-points): 19 s on 16 vCPUs (Intel Xeon).", "r²SCAN+SOC single point with band energies (4 atoms, 600 k-points, with a search for the band edges): 21 s on 4 vCPUs (Intel Xeon).", "HSE06+SOC single point (4 atoms, 320 k-points): 56 s on 16 vCPUs (Intel Xeon).", "HSE06+SOC single point with band energies (4 atoms, 320 k-points, bands at 3 k-points): 2.5 min on 16 vCPUs (Intel Xeon).", "Together these used 64 vCPU-minutes."]}}